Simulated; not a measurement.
{"fragment": "dmap", "formula": "C5H12NO", "abbreviations": {"dmap": "1-dimethylamino-2-propoxide, C5H12NO"}, "face": "NiSi(010)", "about": "Part of a network of reactions for the thermal atomic layer deposition of NiSi on itself. The slab was cut from the crystal at rev-vdW-DF2's lattice (a = 5.156, b = 3.364, c = 5.600 Å), and is 6.7 Å thick, with its lowest 40% of atoms held and Ni and Si outermost. In rev-vdW-DF2 its surface energy is 16% above that of the lowest face that was tried, (111), at chemical potentials midway between those of the film's equilibria with its two neighbouring solids. In rev-vdW-DF2's tests of this slab with Cl, CO and an adatom, a finer k-mesh than the energies' moved an energy of adsorption by up to 0.01 eV (0.9%), a wider cell (where the site was the same) by 0.05 eV (3.9%), and more held layers by 0.03 eV (2.3%), where the percentages are of those energies' mean size. Large adsorbates in the wide cell also shift the top atoms sideways, by up to 0.5 Å, which those tests don't cover. ", "method": "Plane-wave PAW DFT. rev-vdW-DF2 made the structures and vibrations, from starts that learned potentials proposed, and r²SCAN+rVV10, optB88-vdW and RPBE are single points on those structures. optB88-vdW is close kin to rev-vdW-DF2, so their agreement shows little, and RPBE has no dispersion, so it binds large fragments too weakly. A star marks what is adsorbed. Each fragment is alone in its cell on a clean face, where a film that grows is crowded and rough. Energies are electronic, with no zero-point energy unless they say so. The slab is Ni40Si40, with its lowest 32 atoms held, in a cell of 1.16 nm² by 25 Å, with a dipole correction. Its k-mesh is 2×2 shifted for structures and 3×3 shifted for energies, which are extrapolated from a Gaussian smearing of 0.2 eV. Each energy had a search for lower electronic states. rev-vdW-DF2's also tested for a magnet, and the other methods have spin only where it found one. Free molecules and solids were relaxed in rev-vdW-DF2 too, in cells and meshes of their own, and each method has one cutoff for them and the slab. Atoms count as bonded within 1.22 times the sum of their covalent radii plus 0.1 Å, and hollows of different stacking aren't told apart. Wavenumbers are with the slab held still, so by the reduced mass the stretch of a bond to one of its atoms is too low, by up to about half where that atom is much the lighter.", "search": "The learned potential PET-MAD relaxed 112 starts, which were made by docking it at random sites. It then tried 96 changes to the lowest. Another learned potential relaxed 144 more starts. DFT relaxed 5 of the proposed structures.", "known_errors": ["Against 9 binding energies of H, O and small molecules on Ru, Rh and Ir, derived from measurements, the mean absolute error was 0.33 eV (29% of the mean size) in rev-vdW-DF2, 0.49 (43%) in r²SCAN+rVV10, 0.33 (29%) in optB88-vdW and 0.29 (25%) in RPBE. In rev-vdW-DF2, all of them were too strong. RPBE's error is mostly that of NH₃ and two alkanes, which it binds too weakly or not at all. In rev-vdW-DF2, 7 differences between them of over 0.2 eV (0.61 on average) were 25% off, and 100% had the right sign. So rev-vdW-DF2 missed our pass mark (0.2 eV and 25%, with differences under 50% off and 85% right in sign). Trends between faces are barely tested. No measured case had a halogen, a precursor or a large ligand, or was on Mo or a compound.", "A random 75 early fragments were searched again, about three times as hard and from another seed. In rev-vdW-DF2 that found a state over 0.1 eV lower (3% of a mean formation energy) in 6 of them, by at most 0.8 eV. The larger ones among them had had about 50 to 65 starts on PET-MAD, where later ones have 112."], "first_starts_that_became_something_else_on_PET-MAD": {"CH3N(CH3)CH2C(CH3)O* + H*": 4, "CH3N(CH2)CH3* + CH3CHO*": 2}, "formation_energy_eV": {"reaction": "5 CH4(g) + H2O(g) + NH3(g) → dmap* + 6.5 H2(g)", "rev-vdW-DF2": 2.33, "r²SCAN+rVV10": 2.52, "optB88-vdW": 2.19, "RPBE": 5.02, "range": "2.83 eV, 94% of their mean size (0.33 eV without RPBE)", "signs": "agree"}, "in_rev-vdW-DF2": {"bonded": "O to 1 Si; N to 1 Si", "bonds_to_the_slab_Å": {"O7–Si(s)": [1.69], "N11–Si(s)": [2.14]}, "own_bonds_Å": {"C1–C5": 1.53, "C5–O7": 1.43, "C5–C8": 1.53, "C8–N11": 1.5, "N11–C12": 1.49, "N11–C16": 1.49}, "bader_charge_e": -0.83, "bader_charges_e": {"C1": 0.01, "C5": 0.52, "O7": -1.35, "C8": 0.26, "N11": -1.07, "C12": 0.27, "C16": 0.26}, "work_function_eV": {"clean": 5.01, "with_it": 3.62}, "largest_move_of_a_slab_atom_Å": 0.16, "poses_and_their_eV_above_it_on_the_structures_mesh": [["O to 1 Si; N to 1 Si", 0.0], ["O to 1 Si; N to 1 Si", 0.05], ["O to 1 Si; N to 1 Ni", 0.15], ["O to 1 Si; N to 1 Ni", 0.17]], "structure_Å": "C1 0.00 0.00 3.18; H2 0.75 0.40 2.48; H3 0.21 0.39 4.18; H4 0.09 -1.09 3.19; C5 -1.41 0.38 2.74; H6 -2.11 0.01 3.51; O7 -1.83 -0.26 1.54; C8 -1.54 1.90 2.64; H9 -1.34 2.33 3.64; H10 -0.79 2.31 1.94; N11 -2.88 2.40 2.19; C12 -4.00 1.61 2.78; H13 -3.99 0.59 2.38; H14 -3.90 1.60 3.88; H15 -4.95 2.09 2.50; C16 -3.03 3.81 2.67; H17 -2.17 4.40 2.35; H18 -3.95 4.25 2.24; H19 -3.10 3.81 3.77; Si(s) -1.09 -0.07 0.03; Si(s) -3.25 2.50 0.08"}, "run_times": ["a search for a fragment's poses with the learned potential PET-MAD (99 atoms): 910 s on 16 vCPUs (AMD EPYC).", "relaxations with a learned potential, and not DFT (99 atoms): 46 s on one shared H100.", "rev-vdW-DF2 relaxation of a slab, 6 runs (80 to 99 atoms): 40 to 666 s each on 16 vCPUs (AMD EPYC, Intel Xeon).", "rev-vdW-DF2 single point on a slab, with a search for lower electronic states, 3 runs (80 to 99 atoms): 38 to 545 s each on 16 vCPUs (AMD EPYC, Intel Xeon).", "r²SCAN+rVV10 single point on a slab, with a search for lower electronic states, 2 runs (80 to 99 atoms): 281 to 477 s each on 16 vCPUs (AMD EPYC, Intel Xeon).", "optB88-vdW single point on a slab, with a search for lower electronic states, 2 runs (80 to 99 atoms): 35 to 225 s each on 16 vCPUs (AMD EPYC, Intel Xeon).", "RPBE single point on a slab, with a search for lower electronic states, 2 runs (80 to 99 atoms): 28 to 83 s each on 16 vCPUs (AMD EPYC, Intel Xeon).", "rev-vdW-DF2 force constants of an adsorbate by finite differences in the DFT code, 4 runs (99 atoms): 509 to 1,338 s each on 16 vCPUs (AMD EPYC, Intel Xeon)."]}